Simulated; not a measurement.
{"formula": "AcZn2PN4", "space_group": "I-42m", "property": "refractive index and optical absorption", "method": {"name": "r²SCAN with spin–orbit coupling, by independent particles, with the shift that would give HSE06's gap without the coupling, and without excitons, local fields or phonons", "program": "dft", "known_error": "In our tests it missed 15 measured gaps of compounds of Tl, Pb or Bi by 0.4 eV on average, mostly too low, and eight refractive indices were 4% too high."}, "notes": ["Each transition is smeared by 0.1 eV, which limits how well an onset is placed.", "The onsets share the error of HSE06's gap. In our tests on 150 semiconductors to which it gave 1 to 4 eV, HSE06 missed the measured gap by 0.3 eV on average, and was up to about 1 eV too narrow in ionic ones.", "The remaining notes are on the crystal's structure and ground state.", "The gap in r²SCAN is typically 20 to 30% too narrow, by our tests."], "structure": {"cell": {"a": 5.306, "c": 7.093}, "sites": [["Zn", "4d", 0, 0.5, 0.25], ["Ac", "2a", 0, 0, 0], ["P", "2b", 0, 0, 0.5], ["N", "8i", 0.1811, 0.1811, 0.3646]], "relaxed_in": "r²SCAN", "starting_structure": "a calculated one from the Alexandria database"}, "values": {"refractive_index_at_long_wavelengths": 2.36, "electronic_permittivity": 5.56, "refractive_index_at_589_nm": 2.44, "refractive_index_at_589_nm_by_polarisation": {"across c": 2.47, "along c": 2.37}, "birefringence_at_long_wavelengths": 0.089, "birefringence_at_589_nm": 0.094, "abbe_number": 24, "onset_of_direct_absorption_at_1_per_μm_eV": 3.45, "onset_above_band_gap_eV": 0.76, "onset_of_direct_absorption_at_10_per_μm_eV": 4.5, "direct_absorption_at_589_nm_per_μm": 0, "efficiency_of_an_ideal_solar_cell_0.5_μm_thick_by_direct_absorption_percent": 1.8}, "ground_state": {"method": "r²SCAN", "program": "dft", "energy_above_hull_meV_per_atom": 0, "magnetic_order": "none"}, "notes_on_the_results": {"notes": ["Every transition is moved up by 0.89 eV, which without the coupling would make the least direct gap 3.10 eV, as in HSE06. The coupling narrows r²SCAN's least direct gap by 0.26 eV, to 1.95 eV, which the shift makes 2.84 eV. It leaves r²SCAN's band gap as it is, so the band gap is taken as the 2.69 eV in HSE06.", "Direct absorption that is under 1 per μm, but can still matter in a thick piece, begins at the least direct gap of 2.84 eV.", "Some polarisation reaches 1 per μm at 3.29 eV, and at 3.85 eV all of them do, a spread of 0.56 eV. By axis, it is first reached at 3.85 eV across c and 3.29 eV along c.", "Up to 10 eV, the mean ε₂, smoothed by 0.1 eV, has peaks of 7.5 at 6.7 eV and 8.0 at 7.8 eV.", "Sunlight (AM1.5G) offers 4.1 mA/cm² above the band gap of 2.69 eV, of which a film 500 nm thick on a mirror, with no reflection at its front, absorbs 0.8 by direct transitions. With only the radiative loss of a perfect absorber with that gap, a film's efficiency would be 1.8%.", "Without the coupling, by the same functional and shift, absorption would reach 1 per μm at 3.45 eV, which is 0.76 eV above its band gap of 2.69 eV; the spread between polarisations would be 0.50 eV; the index at 589 nm would be 2.44; the Abbe number would be 23.8; a film's efficiency would be 1.4%."]}, "run_times": {"this_property": ["r²SCAN single point (8 atoms, 5×5×5 k-mesh): 5 s on 4 vCPUs (AMD EPYC).", "HSE06 single point with band energies (8 atoms, 5×5×5 k-mesh, bands at 4 k-points): 20 s on 16 vCPUs (AMD EPYC).", "r²SCAN+SOC single point with band energies (8 atoms, 5×5×5 k-mesh, with a search for the band edges over many further k-points): 29 s on 16 vCPUs (AMD EPYC).", "r²SCAN+SOC single point with independent-particle optics (8 atoms, 5×5×5 k-mesh, 30×30×30 k-mesh for the optics, 70 empty bands): 16 min on 32 vCPUs (AMD EPYC).", "r²SCAN single point with independent-particle optics (8 atoms, 5×5×5 k-mesh, 30×30×30 k-mesh for the optics, 35 empty bands): 3.0 min on 16 vCPUs (AMD EPYC).", "r²SCAN single point with independent-particle optics (8 atoms, 192 k-points, 35 empty bands, k·p interpolation between the k-points): 78 s on 4 vCPUs (AMD EPYC).", "Together these used 9.7 vCPU-hours."]}}